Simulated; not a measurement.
{"formula": "B0.933Ir0.067As", "space_group": "F-43m", "property": "random alloy", "of": {"alloy": "B1-xIrxAs", "x": 0.067}, "method": {"name": "r²SCAN on a special quasirandom cell of 60 atoms, at 0 K and without the entropy of mixing; the gap is HSE06's without spin–orbit coupling, from that cell's highest filled level to its lowest empty one", "program": "The DFT code, and icet 4.0 for the arrangement", "known_error": "In our tests on nine compounds of Pd, Pt or Ir without moments, none an oxide, fluoride or chloride, HSE06 missed the measured gap by 0.3 eV on average, either way."}, "notes": ["The gap is that of one small arrangement, whose outermost levels may lie on a few atoms, so it can differ in a larger cell.", "In our tests two codes' mixing energies differed by up to 1.3 meV per atom, which here would be 0.04 eV in the interaction parameter.", "Spin–orbit coupling is left out, which may narrow the gap.", "The cell holds only 2 Ir atoms, so it is a rough stand-in for a random alloy.", "The distances are means over each shared site's 4 nearest atoms."], "caution": "Some of these results are doubtful; see the notes after them.", "values": {"band_gap_eV": 0.49, "mixing_energy_meV_per_atom": 67.8, "interaction_parameter_eV_per_shared_site": 2.179, "formation_energy_eV_per_atom": -0.031, "density_g_per_cm3": 5.74, "volume_Å3_per_atom": 14.15, "volume_above_vegards_law_percent": 0.5, "mean_nearest_neighbour_distances_Å": {"B–As": 2.08, "Ir–As": 2.31}}, "structure": {"cell": {"a": 4.837}, "sites": [[{"B": 0.933, "Ir": 0.067}, "4a", 0, 0, 0], ["As", "4c", 0.25, 0.25, 0.25]], "relaxed_in": "r²SCAN", "starting_structure": "one between the relaxed BAs and IrAs, both begun in the structure of BAs, which is a measured one from the Crystallography Open Database"}, "ground_state": {"method": "r²SCAN", "program": "dft", "energy_above_hull_meV_per_atom": 149}, "notes_on_the_results": {"notes": ["By a learned potential, IrAs would distort in this structure and gain 109 meV per atom. Its energy and volume leave that out, while the alloy's cell was free to distort, so the mixing energy may be too low, and the departure from Vegard's law may be the distortion's.", "Among measured and predicted phases the hull is of B6As (R-3m), As and IrAs3 (Im-3), and lies 81 meV per atom below the end members in this structure, from which the mixing energy is taken.", "Neither end member was found to have moments, and the cell was calculated without spin. Another cell, which was started with parallel spins on Ir, gave a mixing energy of 67.8 meV per atom, at x = 0.0667.", "The structure is the supercell's average, in BAs's symmetry, and the atoms lie up to 0.50 Å from its sites. A learned potential took the relaxation's first steps, and DFT finished it.", "The formation energy is relative to α-rhombohedral B, fcc Ir and black As (not its usual form)."]}, "run_times": {"this_property": ["r²SCAN single point, 2 runs (2 atoms): 2 s (7×7×7 k-mesh, spin-polarised) and 3 s (11×11×11 k-mesh) on 4 vCPUs (AMD EPYC).", "r²SCAN relaxation (2 atoms, 7×7×7 k-mesh, 4 steps): 3 s on 4 vCPUs (Intel Xeon 6975P-C).", "r²SCAN single point with band energies, 2 runs (2 atoms, 7×7×7 k-mesh): 2 s (bands at 8 k-points) and 5 s (bands at 73 k-points) on 4 vCPUs (AMD EPYC).", "The learned potential PET-MAD, first guess at the structure, which DFT may not use (2 atoms): 11 s on 4 vCPUs (AMD EPYC).", "r²SCAN single point, 5 runs (2 atoms): from 4 s (11×11×11 k-mesh, light settings) to 7 s (11×11×11 k-mesh, spin-polarised, light settings) on 4 vCPUs (AMD EPYC), summing to 27 s.", "r²SCAN single point, 2 runs (60 atoms, 210 k-points): 3.2 to 4.4 min each on 16 vCPUs (AMD EPYC).", "r²SCAN relaxation, 4 runs (2 atoms): from 5 s (1,024 k-points, 2 steps) to 13 s (17×17×17 k-mesh, 4 steps) on 4 vCPUs (AMD EPYC), summing to 31 s.", "r²SCAN relaxation, 3 runs (60 atoms, 60 k-points): from 2.5 min (5 steps) to 7.1 min (spin-polarised, 7 steps) on 16 vCPUs (AMD EPYC), summing to 15 min.", "r²SCAN single point with band energies (2 atoms, 10×10×10 k-mesh, bands at 177 k-points): 6 s on 4 vCPUs (AMD EPYC).", "r²SCAN single point with band energies, 3 runs (60 atoms, 36 k-points): from 76 s (bands at 15 k-points) to 3.5 min (bands at 126 k-points) on 16 vCPUs (AMD EPYC), summing to 6.8 min.", "The learned potential PET-OMat, relaxations of the shaken end members, with the choice of their supercell (60 atoms): 69 s on 4 vCPUs (AMD EPYC).", "icet and the learned potential PET-OMat, search for a special quasirandom structure, and its relaxation to start DFT from (60 atoms): 32 s on 4 vCPUs (AMD EPYC).", "r²SCAN relaxation, unconverged, 3 runs (60 atoms, 60 k-points, 6 steps): from 3.5 min to 10 min (spin-polarised) on 16 vCPUs (AMD EPYC), summing to 18 min.", "HSE06 single point with band energies, 2 runs (60 atoms, 8 k-points): 2.0 min (bands at 5 k-points) and 2.5 min (bands at 7 k-points) on 32 vCPUs (AMD EPYC).", "Together these used 15 vCPU-hours.", "Its runs, timed or not, include those on its pure end members."]}}